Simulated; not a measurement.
{"formula": "PrCo9Si4", "space_group": "I4/mcm", "property": "relaxed structure and formation energy", "method": {"name": "r²SCAN", "program": "our DFT code", "known_error": "On magnetic metals in our tests, it missed measured formation enthalpies by 0.08 eV per atom and volumes by 2% on average. Its competing phases and elements may have used any of our builds. Put on one zero, their energies agreed within 0.13 meV per atom in nine of ten, but about one magnetic run in fifty ended in another state."}, "notes": ["A learned potential took the relaxation's first steps, and DFT finished it. No distortion of lower symmetry was looked for, except any that an order of spins or orbitals brings, so the crystal may be unstable against one.", "The hull is built from a list of measured and predicted phases of these elements, in the same method. Most of those were relaxed by a learned potential and then loosely by DFT, which in a few left the potential's cell as it was.", "The states at the Fermi level are averaged over about 0.1 eV.", "A label such as Co1 counts that element's sites, in the structure's order.", "The formation energy is relative to double hcp Pr, ferromagnetic fcc Co (lower in r²SCAN than its usual form) and diamond Si.", "Our list of phases has no other structure of this formula, so none was compared.", "Pr is calculated as trivalent, with its 4f electrons held in the core, so their moment and levels are left out. Its PAW file is pslibrary's, regenerated with an added f projector that was set by agreement with VASP.", "Holding 4f in the core leaves false steps in formation energy from one lanthanide to the next. The energy above the hull mostly cancels these steps. r²SCAN puts the magnetic metals Cr, Fe and Co too low in energy beside many of their compounds, so one that has been made can seem unstable, most of all where that element is among its competing phases. In our tests, the formation energies of CoSb, Co₂P, Zr₂Co, HfCo₂, FeGe, FeSi and Cr₃Si lay about 0.1 to 0.2 eV per atom above measured ones, but those of Pt's alloys with Cr or Fe (CrPt₃, FePt, FePt₃ and Fe₃Pt) lay about as far below. A frozen 4f shell overstates the lanthanides' contraction.", "r²SCAN can give a metal moments that are too large, or that the real one lacks, and can choose the wrong order."], "values": {"formation_energy_eV_per_atom": -0.383, "energy_above_hull_meV_per_atom": 0, "band_gap_eV": 0.0, "states_at_fermi_level_per_eV_per_atom": 0.39, "unenhanced_sommerfeld_coefficient_mJ_per_K2_per_mol_of_atoms": 0.92, "density_g_per_cm3": 7.56, "volume_Å3_per_atom": 12.29, "magnetic_order_without_4f_moments": "ferromagnetic", "kind_of_order_is_decided_in_this_method": true, "net_moment_without_4f_moments_μB_per_formula_unit": 10.15, "dimensions_of_bonding": 3, "is_polar": false, "nearest_neighbours_Å": {"Co–Co": 2.27, "Co–Si": 2.31, "Pr–Co": 3.14}, "neighbours": {"Pr": "16 Co (8 at 3.14 and 8 at 3.31 Å) and 8 Si at 3.22 Å", "Co1": "4 Si at 2.32 Å and 8 Co (4 at 2.39 and 4 at 2.51 Å) [icosahedron]", "Co2": "6 Co at 2.27 to 2.56 Å, 4 Si (2 at 2.50 and 2 at 2.54 Å) and 2 Pr at 3.31 Å [1 more Co at 3.21 Å]", "Co3": "4 Si (1 at 2.31, 1 at 2.32 and 2 at 2.39 Å), 6 Co at 2.51 to 2.78 Å and 2 Pr at 3.14 Å [1 more Co at 3.12 Å]", "Si": "9 Co at 2.31 to 2.54 Å, 1 Si at 2.87 Å and 2 Pr at 3.22 Å"}, "lowest_mixture_of_other_formulas": [{"formula": "Co3Si", "space_group": "Fm-3m", "share_of_atoms": 0.571, "formation_energy_eV_per_atom": -0.24, "structure_is_by_analogy": true}, {"formula": "PrCo2Si2", "space_group": "I4/mmm", "share_of_atoms": 0.357, "formation_energy_eV_per_atom": -0.668, "structure_is_from": "the Materials Project"}, {"formula": "Co", "share_of_atoms": 0.071}], "energy_above_that_mixture_meV_per_atom": -8}, "structure": {"cell": {"a": 7.706, "c": 11.586}, "sites": [["Pr", "4a", 0, 0, 0.25], ["Co", "4d", 0, 0.5, 0], ["Co", "16k", 0.0679, 0.1969, 0], ["Co", "16l", 0.1277, 0.6277, 0.3201], ["Si", "16l", 0.1675, 0.6675, 0.124]], "relaxed_in": "r²SCAN", "before_relaxation": {"source": "a calculated one from the Materials Project", "space_group": "I4/mcm", "cell": {"a": 7.703, "c": 11.582}, "sites": [["Pr", "4a", 0, 0, 0.25], ["Co", "4d", 0, 0.5, 0], ["Co", "16k", 0.0677, 0.1968, 0], ["Co", "16l", 0.1277, 0.6277, 0.3201], ["Si", "16l", 0.1675, 0.6675, 0.124]]}}, "measured": ["The measured Curie temperature of its Co atoms is about 24 K, by magnetisation, heat capacity and resistivity, on a polycrystal (Mohapatra and Sampathkumaran, arXiv:0712.1989, 2007)."], "notes_on_the_results": {"notes": ["The relaxed crystal is itself among the listed phases, one from the Materials Project, and the Materials Project or the COD lists a sample in its space group."]}, "run_times": {"relaxation_and_ground_state": ["The learned potential PET-OMat, first guess at the structure, which DFT may not use (28 atoms): 10 s on 4 vCPUs (Intel Xeon).", "Our DFT code, r²SCAN single point, 2 runs (28 atoms): 21 s (3×3×3 k-mesh, spin-polarised) and 23 s (5×5×5 k-mesh, light settings) on 4 vCPUs (AMD EPYC).", "Our DFT code, r²SCAN single point, 22 runs (spin-polarised): from 9 s (28 atoms, 5×5×5 k-mesh, light settings) to 4.3 min (112 atoms, 100 k-points) on 16 vCPUs, summing to 21 min.", "Our DFT code, r²SCAN relaxation, 5 runs (spin-polarised, 6 steps): from 31 s (28 atoms, 5×5×5 k-mesh) to 6.5 min (112 atoms, 32 k-points) on 16 vCPUs (AMD EPYC), summing to 12 min.", "Our DFT code, r²SCAN single point, 3 runs (spin-polarised, light settings): from 11 min (28 atoms, 5×5×5 k-mesh) to 28 min (56 atoms, 64 k-points) on 16 vCPUs (AMD EPYC), summing to 54 min.", "Our DFT code, r²SCAN single point, with its SCF unconverged, 2 runs (56 atoms, 64 k-points, spin-polarised, light settings): 3.8 to 5.2 min each on 16 vCPUs (AMD EPYC).", "Our DFT code, r²SCAN single point with band energies, 3 runs (28 atoms, 400 k-points, spin-polarised): from 37 s (bands at 6 k-points) to 76 s (bands at 70 k-points) on 16 vCPUs (AMD EPYC), summing to 2.8 min.", "Together these used 27 vCPU-hours."]}}